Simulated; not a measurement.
{"step": "CO* → C* + O*", "face": "Ni(111)", "about": "Part of a network of reactions for the thermal atomic layer deposition of Ni on itself. The slab was cut from the crystal at rev-vdW-DF2's lattice (a = 3.497 Å), and is 6.1 Å thick, with its lowest 50% of atoms held. It's a magnet in rev-vdW-DF2, with up to 0.7 μB on an atom, and the learned potentials that proposed its structures take no spin. In rev-vdW-DF2's tests of this slab with Cl, CO and an adatom, a finer k-mesh than the energies' moved an energy of adsorption by up to 0.01 eV (0.8%), a wider cell (where the site was the same) by 0.007 eV (0.4%), and more held layers by 0.01 eV (0.6%), where the percentages are of those energies' mean size. r²SCAN+rVV10 makes the clean slab a stronger magnet than rev-vdW-DF2 does (0.81 μB an atom against 0.65), and can stand apart on it: counted from CH₄ and H₂, it puts a C atom 0.48 eV higher, against at most 0.13 on the pure metals without spin.", "method": "Plane-wave PAW DFT in our DFT code. rev-vdW-DF2 made the structures and vibrations, from starts that learned potentials proposed, and r²SCAN+rVV10, optB88-vdW and RPBE are single points on those structures. optB88-vdW is close kin to rev-vdW-DF2, so their agreement shows little, and RPBE has no dispersion, so it binds large fragments too weakly. A star marks what is adsorbed. Each fragment is alone in its cell on a clean face, where a film that grows is crowded and rough. Energies are electronic, with no zero-point energy unless they say so. The slab is Ni64, with its lowest 32 atoms held, in a cell of 0.85 nm² by 22.5 Å, with a dipole correction. Its k-mesh is 2×2 shifted for structures and 3×3 shifted for energies, which are extrapolated from a Gaussian smearing of 0.2 eV. Each energy had a search for lower electronic states. rev-vdW-DF2's also tested for a magnet, and the other methods have spin only where it found one. Wavenumbers are with the slab held still, so by the reduced mass the stretch of a bond to one of its atoms is too low, by up to about half where that atom is much the lighter. Reactants and products are each at their lowest found, and apart, from runs that aren't among those timed here. Free molecules and solids were relaxed in rev-vdW-DF2 too, in cells and meshes of their own, and each method has one cutoff for them and the slab. Atoms count as bonded within 1.22 times the sum of their covalent radii plus 0.1 Å, and hollows of different stacking aren't told apart.", "search": "The learned potential PET-MAD began 18 scans and 40 guesses with the bonds half made, and refined the lowest, which it also tried at 24 other places. Another learned potential climbed from 32 copies of the lowest tops. DFT tried 4 of the lowest paths, and a lower one may exist. Moves between sites and conformers are taken to be faster than the step. One calculator jumped between all these structures, which is the likely cause of any warning on its trajectory's energy.", "known_errors": ["Against 15 barriers of small molecules on Ru, Rh, Ir and NiAl, derived from measurements (three are those of functionals that match molecular beams, one of them RPBE), the mean absolute error was 0.41 eV (46% of the mean size) in rev-vdW-DF2, 0.50 (55%) in r²SCAN+rVV10, 0.35 (39%) in optB88-vdW and 0.16 (18%) in RPBE. On average rev-vdW-DF2 put the 7 from the gas 0.56 eV (77%) too low, the 5 splittings on the surface 0.29 eV (31%) too low and the 3 recombinations 0.28 eV (22%) too high. In rev-vdW-DF2, 29 differences between them of over 0.2 eV (0.87 on average) were 58% off, and 86% had the right sign. So rev-vdW-DF2 missed our pass mark (0.2 eV and 25%, with differences under 50% off and 85% right in sign). RPBE met it. Trends between faces are barely tested. No measured case had a halogen, a precursor or a large ligand, or was on Mo or a silicide.", "A random 162 steps were searched again on PET-MAD alone, about three times as hard and from another seed. In rev-vdW-DF2 its top was over 0.1 eV lower (about 14% of a typical barrier) in 24, and that much higher in 11. Only 10 of the lower ones were converged saddles that lead to the products, and those were at most 0.5 eV lower.", "As a test of the program alone, VASP made r²SCAN+rVV10 single points on the same structures for 1099 steps of smaller fragments without spin. Its barriers differed from our DFT code's by a mean 0.004 eV (0.6% of their mean size), and by at most 0.03."], "outcome": "The top is a saddle that was converged on DFT's forces, with a negative curvature along its mode. DFT relaxations from its two sides gave the structures before and after it. Those could stop at 0.05 eV/Å, so either may be a shelf and no true minimum.", "top_above_the_reactants_eV": {"rev-vdW-DF2": 2.83, "r²SCAN+rVV10": 2.79, "optB88-vdW": 2.84, "RPBE": 3.11, "range": "0.32 eV, 11% of their mean size (0.05 eV without RPBE)"}, "top_above_the_free_molecule_eV": {"rev-vdW-DF2": 0.82, "r²SCAN+rVV10": 0.76, "optB88-vdW": 0.91, "RPBE": 1.63, "range": "0.87 eV, 84% of their mean size (0.15 eV without RPBE)", "signs": "agree"}, "reaction_energy_eV": {"rev-vdW-DF2": 1.17, "r²SCAN+rVV10": 1.05, "optB88-vdW": 1.19, "RPBE": 1.51, "range": "0.46 eV, 37% of their mean size (0.14 eV without RPBE)", "signs": "agree"}, "rates": {"about": "By transition-state theory, at kT/h over the highest in free energy of the top and the two sides, with no tunnelling, diffusion or count of equivalent paths. Where two fragments meet, a constant is per site, and is to be multiplied by both coverages. The adsorbate's atoms vibrate harmonically on a rigid slab, with imaginary modes and those under 50 cm⁻¹ raised to that, which understates the entropy of what is loosely bound.", "°C": [200, 300, 400], "forward": {"rev-vdW-DF2_zero_point_change_to_the_top_eV": -0.05, "rev-vdW-DF2_prefactor_over_the_top_at_300_°C_per_s": "1.6e+12", "log10_rate_constant_per_s": {"rev-vdW-DF2": [-17.4, -12.2, -8.6], "r²SCAN+rVV10": [-17.0, -11.9, -8.3], "optB88-vdW": [-17.5, -12.4, -8.7], "RPBE": [-20.4, -14.7, -10.7], "range": [3.4, 2.8, 2.4], "range_without_RPBE": [0.5, 0.5, 0.4]}}, "backward": {"rev-vdW-DF2_zero_point_change_to_the_top_eV": -0.05, "rev-vdW-DF2_prefactor_over_the_top_at_300_°C_per_s": "1.4e+13", "log10_rate_constant_per_s": {"rev-vdW-DF2": [-4.0, -1.0, 1.2], "r²SCAN+rVV10": [-5.0, -1.8, 0.5], "optB88-vdW": [-4.0, -1.0, 1.2], "RPBE": [-3.4, -0.5, 1.6], "range": [1.6, 1.3, 1.1], "range_without_RPBE": [1.0, 0.8, 0.7]}}, "from_the_gas": {"about": "Of an ideal gas that is trapped at every collision, and then either leaves or takes this step, on 15 sites a nm².", "collisions_per_site_and_s_at_10_Pa": [15000.0, 14000.0, 13000.0], "log10_chance_per_collision": {"rev-vdW-DF2": [-12.7, -11.1, -10.0], "r²SCAN+rVV10": [-12.0, -10.6, -9.5], "optB88-vdW": [-13.7, -11.9, -10.7], "RPBE": [-21.3, -18.2, -16.0], "range": [9.3, 7.6, 6.5], "range_without_RPBE": [1.7, 1.3, 1.2]}}}, "in_rev-vdW-DF2": {"apart": {"CO*": "C to 3 Ni", "C*": "C to 3 Ni", "O*": "O to 3 Ni"}, "along_the_path": {"before": {"eV_against_the_top_on_the_structures_mesh": -2.8, "parting_C1–O2_Å": 1.19, "bonded": "C to 3 Ni"}, "top": {"eV_against_the_top_on_the_structures_mesh": 0.0, "parting_C1–O2_Å": 1.83, "bonded": "C to 3 Ni; O to 2 Ni"}, "after": {"eV_against_the_top_on_the_structures_mesh": -1.31, "parting_C1–O2_Å": 2.9, "bonded": "C to 3 Ni; O to 3 Ni"}}, "at_the_top": {"bonds_to_the_slab_Å": {"C1–Ni(s)": [1.76, 1.82, 1.88], "O2–Ni(s)": [1.85, 1.91]}, "bader_charge_e": -1.05, "bader_charges_e": {"C1": -0.29, "O2": -0.76}, "work_function_eV": {"clean": 5.33, "with_it": 5.61}, "d_band_centre_of_the_bonded_atoms_when_clean_eV": -1.46, "moment_of_the_cell_μB": {"clean": 41.45, "with_it": 39.97}, "largest_move_of_a_slab_atom_Å": 0.2, "wavenumbers_cm-1": "515i 254 354 455 507 574", "structure_Å": "C1 0.00 0.00 1.08; O2 0.92 -1.56 1.35; Ni(s) -0.38 -1.38 -0.03; Ni(s) -1.43 0.83 0.19; Ni(s) 1.06 0.94 0.04; Ni(s) 2.25 -1.23 0.10"}}, "notes": ["No barrier was sought between the gas and its adsorbed state."], "run_times": ["a search for a fragment's poses with the learned potential PET-MAD (66 atoms): 115 s on 16 vCPUs (AMD EPYC).", "a search for a step's saddles with the learned potential PET-MAD (66 atoms): 566 s on 16 vCPUs (AMD EPYC).", "rev-vdW-DF2 search for a saddle and its ends in our DFT code, with the learned potential PET-MAD choosing the steps, 2 runs (66 atoms): 604 to 889 s each on 16 vCPUs (AMD EPYC).", "rev-vdW-DF2 relaxation of a slab in our DFT code (64 atoms): 78 s on 16 vCPUs (AMD EPYC).", "rev-vdW-DF2 single point on a slab in our DFT code, with a search for lower electronic states, 3 runs (64 to 66 atoms): 145 to 493 s each on 16 vCPUs (AMD EPYC, Intel Xeon).", "r²SCAN+rVV10 single point on a slab in our DFT code, with a search for lower electronic states, 2 runs (64 to 66 atoms): 550 to 630 s each on 16 vCPUs (Intel Xeon).", "optB88-vdW single point on a slab in our DFT code, with a search for lower electronic states, 2 runs (64 to 66 atoms): 153 to 158 s each on 16 vCPUs (AMD EPYC).", "RPBE single point on a slab in our DFT code, with a search for lower electronic states, 2 runs (64 to 66 atoms): 140 to 316 s each on 16 vCPUs (AMD EPYC, Intel Xeon).", "searches for saddles and their ends with a learned potential, and not DFT (66 atoms): 10 s on one shared H100.", "rev-vdW-DF2 force constants of an adsorbate by finite differences in our DFT code (66 atoms): 465 s on 16 vCPUs (Intel Xeon)."]}